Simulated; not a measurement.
{"formula": "Sr2Ga3", "space_group": "Cmcm", "property": "relaxed structure and formation energy", "method": {"name": "r²SCAN", "program": "dft", "known_error": "On alloys and other crystals with few anions or none in our tests, it missed measured formation enthalpies by 0.05 eV per atom and volumes by 1.5% on average. Its competing phases and elements may have used any of our builds. Put on one zero, their energies agreed within 0.13 meV per atom in nine of ten, but about one magnetic run in fifty ended in another state."}, "notes": ["A learned potential took the relaxation's first steps, and DFT finished it. No distortion of lower symmetry was looked for, except any that an order of spins or orbitals brings, so the crystal may be unstable against one.", "The hull is built from a list of measured and predicted phases of these elements, in the same method. Most of those were relaxed by a learned potential and then loosely by DFT, which in a few left the potential's cell as it was.", "The states at the Fermi level are averaged over about 0.1 eV.", "A label such as Sr1 counts that element's sites, in the structure's order.", "The formation energy is relative to fcc Sr (ferromagnetic in r²SCAN, unlike the real metal; the moments lower that metal by about 8 meV per Sr atom) and α-Ga.", "Our list of phases has no other structure of this formula, so none was compared."], "values": {"formation_energy_eV_per_atom": -0.553, "energy_above_hull_meV_per_atom": 9, "cohesive_energy_eV_per_atom": 2.97, "band_gap_eV": 0.0, "states_at_fermi_level_per_eV_per_atom": 0.51, "unenhanced_sommerfeld_coefficient_mJ_per_K2_per_mol_of_atoms": 1.2, "density_g_per_cm3": 4.58, "volume_Å3_per_atom": 27.89, "magnetic_order": "none", "dimensions_of_bonding": 3, "is_polar": false, "nearest_neighbours_Å": {"Ga–Ga": 2.49, "Sr–Ga": 3.31}, "neighbours": {"Sr1": "12 Ga at 3.44 to 3.52 Å and 2 Sr at 4.16 Å", "Sr2": "7 Ga (2 at 3.31, 4 at 3.37 and 1 at 3.60 Å) and 6 Sr (2 at 4.16 and 4 at 4.17 Å)", "Ga1": "3 Ga (1 at 2.50 and 2 at 2.54 Å) and 6 Sr (2 at 3.31 and 4 at 3.47 Å)", "Ga2": "3 Ga (2 at 2.49 and 1 at 2.50 Å) and 6 Sr (2 at 3.44 and 4 at 3.46 Å)", "Ga3": "2 Ga at 2.54 Å (117° apart) and 7 Sr (4 at 3.37, 2 at 3.52 and 1 at 3.60 Å)"}, "lowest_mixture_of_other_formulas": [{"formula": "SrGa2", "space_group": "P6/mmm", "share_of_atoms": 0.667, "formation_energy_eV_per_atom": -0.602, "structure_is_from": "the Materials Project"}, {"formula": "Sr8Ga7", "space_group": "P2_13", "share_of_atoms": 0.333, "formation_energy_eV_per_atom": -0.481, "structure_is_from": "the Materials Project"}], "energy_above_that_mixture_meV_per_atom": 9}, "structure": {"cell": {"a": 4.779, "b": 26.887, "c": 4.341}, "sites": [["Sr", "4c", 0, 0.0689, 0.25], ["Sr", "4c", 0, 0.799, 0.25], ["Ga", "4c", 0, 0.3842, 0.25], ["Ga", "4c", 0, 0.4771, 0.25], ["Ga", "4c", 0, 0.665, 0.25]], "relaxed_in": "r²SCAN", "before_relaxation": {"source": "a calculated one from the Alexandria database", "space_group": "Cmcm", "cell": {"a": 4.804, "b": 27.14, "c": 4.363}, "sites": [["Sr", "4c", 0, 0.0693, 0.25], ["Sr", "4c", 0, 0.7985, 0.25], ["Ga", "4c", 0, 0.3838, 0.25], ["Ga", "4c", 0, 0.4767, 0.25], ["Ga", "4c", 0, 0.6665, 0.25]]}}, "notes_on_the_results": {"notes": ["The relaxed crystal is itself among the listed phases, one from Alexandria.", "No moments survive from a start with parallel spins."]}, "run_times": {"relaxation_and_ground_state": ["The learned potential PET-MAD, first guess at the structure, which DFT may not use (10 atoms): 13 s on 4 vCPUs (AMD EPYC).", "r²SCAN single point, 4 runs (10 atoms): from 8 s (120 k-points, light settings) to 15 s (336 k-points) on 4 vCPUs, summing to 49 s.", "r²SCAN relaxation (10 atoms, 144 k-points, 5 steps): 27 s on 4 vCPUs (Intel Xeon 6975P-C).", "r²SCAN single point with band energies (10 atoms, 168 k-points, bands at 166 k-points): 41 s on 4 vCPUs (Intel Xeon 6975P-C).", "Together these used 8.7 vCPU-minutes."]}}